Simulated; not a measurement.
{"formula": "Ti3Sn", "space_group": "Pm-3m", "property": "surface energy and work function", "of": {"face": "(1 1 1)", "termination": "Ti3Sn, with Ti3Sn at 2.42 Å beneath it as cut"}, "method": {"name": "r²SCAN on a slab", "program": "dft", "known_error": "In our r²SCAN tests on four faces of Fe and Ni, work functions were 0.25 to 1.0 eV too low, and Fe's mean surface energy matched measurement; other magnets' are untested."}, "notes": ["Those differ slightly, which adds to the error of any difference between the runs, and can by itself fail a check.", "The surface stress is rough: in our test on one face of a metal, it went from 0.8 to 1.9 N/m with the mesh and the thickness.", "The moments are sizes, for each element's outermost atoms, however deep those lie. Each is within a sphere whose radius is about 0.4 of its atom's shortest bond, so a change in that bond at the face changes the value by that alone.", "The cut breaks 19.7 Ti–Sn (2.96 Å) and 19.7 Ti–Ti (2.96 Å) bonds per nm², for the two new faces together.", "The slab is bare and stoichiometric. A learned potential (PET-OMat) chose its cut and starting positions, from which r²SCAN relaxed it. A reconstruction may have been missed, and no other thickness was tried.", "The values leave out spin–orbit coupling.", "The remaining notes are on the crystal's structure and ground state.", "A real form can lie above another if it is made at high pressure or temperature. DFT can also misrank two forms, as r²SCAN puts rutile above anatase, and hcp Co above bcc.", "r²SCAN can give a metal moments that are too large, or that the real one lacks, and can choose the wrong order."], "caution": "Some of these results are doubtful; see the notes after them.", "structure": {"cell": {"a": 4.192}, "sites": [["Ti", "3c", 0, 0.5, 0.5], ["Sn", "1a", 0, 0, 0]], "relaxed_in": "r²SCAN", "starting_structure": "a calculated one from the Materials Project", "slab": {"atoms": 20, "thickness_A": 12.1, "surface_cell": {"a": 5.93, "b": 5.93, "gamma": 60.0}}}, "values": {"surface_energy_J_per_m2": 1.45, "work_function_eV": 4.23, "tensile_surface_stress_averaged_over_directions_N_per_m": 2.3, "outer_atoms_move_out_from_slab_middle_A": {"Sn": 0.16, "Ti": -0.12}, "moment_within_spheres_of_topmost_atoms_μB": {"Ti": 1.31}, "their_moment_within_spheres_in_the_crystal_μB": {"Ti": 1.07}}, "ground_state": {"method": "r²SCAN", "program": "dft", "energy_above_hull_meV_per_atom": 41, "magnetic_order": "ferromagnetic"}, "notes_on_the_results": {"notes": ["The slab was started in the crystal's magnetic order, and no other was tried, but the spins of some Ti atoms near a face turned over.", "The remaining notes are on the crystal's structure and ground state.", "The crystal lies 41 meV per atom above another structure of this formula, one built by analogy in space group Pm-3n."]}, "run_times": {"this_property": ["The learned potential PET-OMat, first guess at the structure, which DFT may not use (4 atoms): 13 s on 4 vCPUs (Intel Xeon).", "The learned potential PET-OMat, screening and relaxations of candidate slabs, 3 runs (at most 96 atoms): from 26 s (1 face) to 73 s (8 faces) on 16 vCPUs, summing to 2.1 min.", "r²SCAN relaxation in a fixed cell, 3 runs (spin-polarised, cell with vacuum): from 93 s (12 atoms, 81 k-points, 4 steps) to 13 min (32 atoms, 35 k-points, 7 steps) on 16 vCPUs (AMD EPYC), summing to 18 min.", "r²SCAN single point, 2 runs (spin-polarised, cell with vacuum): 70 s (20 atoms, 100 k-points) and 3.2 min (16 atoms, 130 k-points) on 16 vCPUs (AMD EPYC).", "r²SCAN single point (32 atoms, 70 k-points, spin-polarised, cell with vacuum): 42 min on 32 vCPUs (Intel Xeon).", "r²SCAN single point, 3 runs (4 atoms, spin-polarised): from 20 s (2,704 k-points) to 55 s (2,860 k-points) on 4 vCPUs (AMD EPYC), summing to 2.2 min.", "r²SCAN single point, 3 runs (spin-polarised): from 23 s (12 atoms, 169 k-points, cell with vacuum) to 1.8 min (32 atoms, 70 k-points, cell with vacuum) on 16 vCPUs (AMD EPYC), summing to 2.7 min.", "r²SCAN relaxation in a fixed cell, 2 runs (spin-polarised, cell with vacuum, 6 steps): 46 s (16 atoms, 63 k-points) and 1.9 min (32 atoms, 35 k-points) on 16 vCPUs (AMD EPYC).", "r²SCAN single point, with its SCF unconverged (32 atoms, 70 k-points, spin-polarised, cell with vacuum): 17 min on 16 vCPUs (AMD EPYC).", "Together these used 35 vCPU-hours.", "These runs were for 5 cuts of its faces together."]}}